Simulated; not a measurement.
{"formula": "SrMn3As3", "space_group": "P6_3/m", "property": "relaxed structure and formation energy", "method": {"name": "r²SCAN", "program": "dft", "known_error": "On magnetic metals in our tests, it missed measured formation enthalpies by 0.08 eV per atom and volumes by 2% on average. Its competing phases and elements may have used any of our builds. Put on one zero, their energies agreed within 0.13 meV per atom in nine of ten, but about one magnetic run in fifty ended in another state."}, "notes": ["A learned potential took the relaxation's first steps, and DFT finished it. No distortion of lower symmetry was looked for, except any that an order of spins or orbitals brings, so the crystal may be unstable against one.", "The hull is built from a list of measured and predicted phases of these elements, in the same method. Most of those were relaxed by a learned potential and then loosely by DFT, which in a few left the potential's cell as it was.", "In our tests the cohesive energies of 22 transition metals missed by 0.4 eV per atom on average, and a compound carries its elements' errors in proportion.", "The states at the Fermi level are averaged over about 0.1 eV.", "Our list of phases has no other structure of this formula, so none was compared.", "r²SCAN can give a metal moments that are too large, or that the real one lacks, and can choose the wrong order.", "r²SCAN's large moments on Mn made several metals' volumes over 5% too large in our tests."], "structure": {"cell": {"a": 8.659, "c": 4.452}, "sites": [["Sr", "2c", "1/3", "2/3", 0.25], ["Mn", "6h", 0.0462, 0.2087, 0.25], ["As", "6h", 0.363, 0.2853, 0.25]], "relaxed_in": "r²SCAN", "before_relaxation": {"source": "a guess, made by putting other elements into a known structure and scaling its cell", "space_group": "P6_3/m", "cell": {"a": 8.786, "c": 4.107}, "sites": [["Sr", "2c", "1/3", "2/3", 0.25], ["Mn", "6h", 0.0365, 0.1755, 0.25], ["As", "6h", 0.3437, 0.2742, 0.25]]}}, "values": {"formation_energy_eV_per_atom": -0.683, "energy_above_hull_meV_per_atom": 108, "cohesive_energy_eV_per_atom": 3.55, "band_gap_eV": 0.0, "states_at_fermi_level_per_eV_per_atom": 0.16, "unenhanced_sommerfeld_coefficient_mJ_per_K2_per_mol_of_atoms": 0.37, "density_g_per_cm3": 5.48, "volume_Å3_per_atom": 20.65, "magnetic_order": "antiferromagnetic", "kind_of_order_is_decided_in_this_method": true, "net_moment_μB_per_formula_unit": 0.0, "dimensions_of_bonding": 3, "is_polar": false, "nearest_neighbours_Å": {"Mn–As": 2.48, "Sr–As": 3.31}, "neighbours": {"Sr": "9 As (6 at 3.31 and 3 at 3.44 Å)", "Mn": "4 As (1 at 2.48, 1 at 2.50 and 2 at 2.54 Å) and 6 Mn (4 at 2.77 and 2 at 2.85 Å)", "As": "4 Mn (1 at 2.48, 1 at 2.50 and 2 at 2.54 Å) and 3 Sr (2 at 3.31 and 1 at 3.44 Å)"}, "shortest_distances_of_other_pairs_Å": {"Sr–Mn": 3.47}, "lowest_mixture_of_other_formulas": [{"formula": "SrMn2As2", "space_group": "P-3m1", "share_of_atoms": 0.714, "formation_energy_eV_per_atom": -0.929, "structure_is_from": "the Materials Project"}, {"formula": "MnAs", "space_group": "P6_3/mmc", "share_of_atoms": 0.286, "formation_energy_eV_per_atom": -0.446, "structure_is_from": "the Materials Project"}], "energy_above_that_mixture_meV_per_atom": 108}, "notes_on_the_results": {"notes": ["Through its 9 As, Sr shares faces with 2 Sr and 3 Mn, edges with 6 Sr and 6 Mn, and corners with 15 Mn. Through its 4 As, Mn shares a face with 1 Sr, edges with 2 Sr and 4 Mn, and corners with 5 Sr and 4 Mn (Mn–As–Mn 70 to 122°).", "The formation energy is relative to fcc Sr (ferromagnetic in r²SCAN, unlike the real metal; the moments lower that metal by about 8 meV per Sr atom), antiferromagnetic δ-Mn (lower in r²SCAN than its usual form) and black As (not its usual form).", "It has no gap, as the valence and conduction bands overlap, by at least 0.23 eV."]}, "run_times": {"relaxation_and_ground_state": ["The learned potential PET-OMat, first guess at the structure, which DFT may not use (14 atoms): 9 s on 4 vCPUs (AMD EPYC).", "r²SCAN single point (14 atoms, 54 k-points, spin-polarised): 16 s on 4 vCPUs (AMD EPYC).", "r²SCAN single point, 25 runs (spin-polarised): from 8 s (14 atoms, 225 k-points, light settings) to 2.3 min (14 atoms, 250 k-points, light settings) on 16 vCPUs, summing to 12 min.", "r²SCAN relaxation, 6 runs (spin-polarised): from 11 s (14 atoms, 200 k-points, 2 steps) to 81 s (28 atoms, 72 k-points, 7 steps) on 16 vCPUs, summing to 3.3 min.", "r²SCAN single point with band energies, 3 runs (28 atoms, 198 k-points, spin-polarised): from 60 s (bands at 25 k-points) to 1.9 min (bands at 150 k-points) on 16 vCPUs (AMD EPYC), summing to 4.0 min.", "Together these used 5.2 vCPU-hours."]}}